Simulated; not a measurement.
{"formula": "Ti3FeRh2Al3", "space_group": "P-62m", "property": "magnetocrystalline anisotropy and orbital moments", "method": {"name": "r²SCAN with spin–orbit coupling, in the projected form, by second variation, summed by tetrahedra", "program": "dft", "known_error": "On 20 ferromagnetic metals in our tests, given their measured structures and orders, it had the measured easy direction for 16 and the anisotropy constant within a factor of two for 10, but another order can reverse its sign. r²SCAN has no unique form for spins that can tilt. On 60 random magnets with small cells, in the DFT code but with smearing, older PAW data and coarser k-meshes, the spin–orbit part in its multicollinear form, which we trust less, differed from the projected form's by a median of 21%, and had the other sign for 6. In the projected form, second variation came within 10% of self-consistent runs for 56 of the 58 of those that had both."}, "notes": ["The anisotropy is for 0 K, and includes the dipolar energy. We haven't tested the orbital moments against measurements.", "The remaining notes are on the crystal's structure and ground state.", "r²SCAN puts the magnetic metals Cr, Fe and Co too low in energy beside many of their compounds, so one that has been made can seem unstable, most of all where that element is among its competing phases.", "r²SCAN can give a metal moments that are too large, or that the real one lacks, and can choose the wrong order."], "caution": "The crystal's structure or ground state is in some doubt; see the notes after the results.", "structure": {"cell": {"a": 7.157, "c": 2.946}, "sites": [["Ti", "3f", 0.2659, 0, 0], ["Fe", "1b", 0, 0, 0.5], ["Rh", "2c", "1/3", "2/3", 0], ["Al", "3g", 0.6182, 0, 0.5]], "relaxed_in": "r²SCAN", "starting_structure": "a calculated one from the Alexandria database"}, "values": {"anisotropy_constant_MJ_per_m3": 0.017, "anisotropy_energy_meV_per_magnetic_atom": 0.014, "easy_axis": "[210]", "hard_axis": "b", "direction_is_clear_of_the_k_point_error": true, "orbital_moments_μB": {"spins along [210]": {"Ti": -0.003, "Fe": 0.014}, "spins along c": {"Ti": -0.002, "Fe": 0.004}}}, "ground_state": {"method": "r²SCAN", "program": "dft", "energy_above_hull_meV_per_atom": 82, "magnetic_order": "antiferromagnetic", "kind_of_order_is_decided_in_this_method": false}, "notes_on_the_results": {"notes": ["In the calculated order, spins are parallel out to 5.89 Å, and opposed in 2/3 of the Fe–Fe pairs at 7.16 Å and in 2/3 at 7.74 Å. The real crystal's pattern can be another.", "Spin–orbit coupling is added to the collinear state by second variation. In r²SCAN the spin moments within atomic spheres are Ti ±0.15, Fe ±0.74 μB.", "The easiest direction is [210]. Spins along c cost 0.0140 meV per magnetic atom more, and along b, the hardest, 0.0306. The barrier between the first two is K = 0.0171 MJ/m³, to within about 0.0042 from the k-points and how they are summed. The order has less symmetry than the crystal, and this is for the domain whose spins are reversed by the shortest step along [110] and kept by that along b.", "In meV per magnetic atom, the energy along c less that along [210] is made of +0.0127 from spin–orbit coupling in second variation with smearing, +0.0042 from removing the smearing and −0.0030 from the dipolar fields between the atoms (without a sample's shape). Half the change in each element's spin–orbit energy is Ti +0.0008, Fe +0.0094, Rh +0.0018, Al +0.0004. That splits what two elements cause together equally between them, and would add up to the first part if second order were exact.", "Orbital moments are means over a site's atoms, projected on orthogonalised (Löwdin) atomic orbitals, in second variation, and positive where parallel to the atom's spin.", "The dipolar part is summed over the spin density of the run without spin–orbit coupling. It leaves out each atom's field on itself, taking an atom to be all the points that lie nearest to it. With touching spheres as the atoms, it would be −0.0029 meV per magnetic atom, in place of −0.0030.", "In its projected form, r²SCAN sees the spin density only along the direction that is being tested, so a tilt of the spins away from that direction has no exchange field.", "The finest k-mesh has 1,536 points. The directions' energies are summed on it by tetrahedra, which have no smearing but converge more slowly with the k-mesh. The density, the spin and orbital moments and the elements' shares have a Gaussian smearing of 0.1 eV. The PAW data and the cutoff, of 561 eV, are the defaults of the DFT code.", "The remaining notes are on the crystal's structure and ground state.", "The magnetic order is undecided, since the lowest states are too close to rank with confidence."]}, "run_times": {"this_property": ["r²SCAN single point (18 atoms, 192 k-points, spin-polarised): 1.9 min on 8 vCPUs (Intel Xeon).", "NumPy and SciPy, dipolar sum over the spin density: 15 s on 8 vCPUs (Intel Xeon).", "r²SCAN single point with force-theorem magnetic anisotropy, continued from the converged state (18 atoms, 192 k-points, 1,536-point k-mesh for the non-self-consistent bands, spin-polarised): 18 min on 8 vCPUs (Intel Xeon).", "Together these used 2.7 vCPU-hours."]}}